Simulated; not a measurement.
{"formula": "KSbSe2", "space_group": "P-1", "property": "the gap, split-off energies, and Rashba and valley splittings of an insulator", "method": {"name": "a study of the band edges with spin–orbit coupling, starting from the crystal as relaxed in r²SCAN+rVV10", "program": "dft", "settings": {"functional": "r2SCAN"}, "run_in": "r²SCAN with spin–orbit coupling", "as_run": ["The DFT code calculated the crystal again in r²SCAN with spin–orbit coupling, self-consistently and with no atom moved."], "in_general": "The DFT code finds the band edges self-consistently with spin–orbit coupling, on the ground state's structure. A Rashba or other linear coefficient is half the slope at which the spins' branches part, from where time reversal joins them. In r²SCAN, split-off energies lie typically 5% under the measurements in Carrier and Wei (arXiv:cond-mat/0403409). One giant Rashba splitting matches Sakano's photoemission (arXiv:1205.3005). The gaps are too narrow. The DFT code gives the levels and spins. Our own scripts take their differences and slopes, and take the crystal field out of a split-off energy by Hopfield's model."}, "notes": ["The DFT code calculated the crystal again in r²SCAN with spin–orbit coupling, self-consistently and with no atom moved.", "The crystal has an inversion, which with time reversal keeps every level twofold, so no band's spins are split."], "structure": {"cell": {"a": 6.435, "b": 6.435, "c": 12.427, "alpha": 99.34, "beta": 99.13, "gamma": 103.32}, "sites": [["K", "2i", 0.063, 0.3236, 0.1538], ["K", "2i", 0.4125, 0.7244, 0.5868], ["Sb", "2i", 0.0772, 0.1989, 0.65], ["Sb", "2i", 0.4897, 0.7742, 0.087], ["Se", "2i", 0.0681, 0.216, 0.4066], ["Se", "2i", 0.1009, 0.2142, 0.8796], ["Se", "2i", 0.4757, 0.8155, 0.8628], ["Se", "2i", 0.493, 0.2524, 0.6753]], "relaxed_in": "r²SCAN+rVV10", "starting_structure": "a measured one from the Crystallography Open Database"}, "values": {"band_gap_with_spin–orbit_coupling_in_r²SCAN_in_eV": 1.63, "split-off_energy_of_the_valence_edge_in_r²SCAN_in_eV": null, "spin_splitting_at_the_valence_edge_in_r²SCAN_in_meV": 0, "linear_coefficient_of_the_valence_edge's_spin_splitting_in_r²SCAN_in_eV_Å": 0, "share_of_Rashba's_pattern_in_the_valence_edge's_spins_in_r²SCAN_in_%": 0, "share_of_the_valence_edge's_spins_on_one_axis_in_r²SCAN_in_%": null, "overall_share_of_the_valence_edge's_spins_on_one_axis_in_r²SCAN_in_%": null, "split-off_energy_of_the_conduction_edge_in_r²SCAN_in_eV": null, "spin_splitting_at_the_conduction_edge_in_r²SCAN_in_meV": 0, "linear_coefficient_of_the_conduction_edge's_spin_splitting_in_r²SCAN_in_eV_Å": 0, "share_of_Rashba's_pattern_in_the_conduction_edge's_spins_in_r²SCAN_in_%": 0, "share_of_the_conduction_edge's_spins_on_one_axis_in_r²SCAN_in_%": null, "overall_share_of_the_conduction_edge's_spins_on_one_axis_in_r²SCAN_in_%": null, "valley_splitting_of_the_valence_edge_in_r²SCAN_in_meV": 0}, "notes_on_the_results": {"notes": ["Band gap with the coupling: 1.63 eV, indirect, from a point near k = (0, 0.5, −0.17) to a point near k = (−0.48, 0.17, 0.29), against 1.68 eV without it. Here k is in the reciprocal axes of the conventional cell.", "Without the coupling, neither edge is a threefold level that lies clear of the other bands, so no split-off energy is given."]}, "run_times": {"this_calculation": ["r²SCAN single point, 2 runs (16 atoms): 10 s (24 k-points) and 1.7 min (100 k-points) on 4 vCPUs (Intel Xeon).", "r²SCAN single point with band energies, 2 runs (16 atoms, 24 k-points): 18 s (bands at 90 k-points) and 21 s (bands at 108 k-points) on 16 vCPUs (Intel Xeon).", "r²SCAN single point with band energies (16 atoms, 24 k-points, bands at 45 k-points): 48 s on 4 vCPUs (Intel Xeon Platinum 8488C).", "r²SCAN+SOC single point with band energies (16 atoms, 24 k-points, with a search for the band edges over many further k-points): 82 s on 16 vCPUs (AMD EPYC).", "Together these used 43 vCPU-minutes."]}}